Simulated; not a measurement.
{"formula": "PbBiS2F", "space_group": "P4/nmm", "property": "relaxed structure and formation energy", "method": {"name": "r²SCAN+rVV10", "program": "dft", "known_error": "On layered crystals in our tests, it missed measured formation enthalpies by 0.08 eV per atom and volumes by 1.9% on average. Its competing phases and elements may have used any of our builds. Put on one zero, their energies agreed within 0.13 meV per atom in nine of ten, but about one magnetic run in fifty ended in another state."}, "notes": ["A learned potential took the relaxation's first steps, and DFT finished it. No distortion of lower symmetry was looked for, except any that an order of spins or orbitals brings, so the crystal may be unstable against one.", "The values with spin–orbit coupling rest on a further run, with no atom moved. All the others leave it out. In our tests on four compounds of Pb, formation energies lay 0.12 eV per atom below measured enthalpies on average without the coupling, and 0.03 below with it.", "The hull is built from a list of measured and predicted phases of these elements, in the same method. Most of those were relaxed by a learned potential and then loosely by DFT, which in a few left the potential's cell as it was.", "Without spin–orbit coupling, which lowers free atoms of Tl, Pb, Bi and Po, the cohesive energy is too high.", "A label such as S1 counts that element's sites, in the structure's order.", "Our list of phases has no other structure of this formula, so none was compared.", "Its two gaps alone don't show whether spin–orbit coupling has inverted the bands.", "Without spin–orbit coupling, the gap in r²SCAN+rVV10 of a compound of Pb, Bi or Po can be far wider than the real one, as it is in PbTe and Bi₂Te₃.", "With spin–orbit coupling a gap in r²SCAN+rVV10 is usually too narrow, unless the bands are inverted, so it needn't be nearer the real one than the gap without."], "structure": {"origin_choice": 2, "cell": {"a": 4.025, "c": 13.87}, "sites": [["Pb", "2c", 0.25, 0.25, 0.1103], ["Bi", "2c", 0.25, 0.25, 0.6299], ["S", "2c", 0.25, 0.25, 0.3903], ["S", "2c", 0.25, 0.25, 0.8096], ["F", "2a", 0.75, 0.25, 0]], "relaxed_in": "r²SCAN+rVV10", "before_relaxation": {"source": "a calculated one, made by putting other elements into a structure from the Materials Project or the Crystallography Open Database and relaxing it with the learned potential PET-OMat", "space_group": "P4/nmm", "origin_choice": 2, "cell": {"a": 4.055, "c": 14.321}, "sites": [["Pb", "2c", 0.25, 0.25, 0.1103], ["Bi", "2c", 0.25, 0.25, 0.631], ["S", "2c", 0.25, 0.25, 0.3923], ["S", "2c", 0.25, 0.25, 0.8071], ["F", "2a", 0.75, 0.25, 0]]}}, "values": {"formation_energy_eV_per_atom": -1.137, "energy_above_hull_meV_per_atom": 5, "cohesive_energy_eV_per_atom": 3.68, "band_gap_eV": 1.24, "gap_is_direct": false, "least_direct_gap_eV": 1.25, "density_g_per_cm3": 7.38, "volume_Å3_per_atom": 22.47, "magnetic_order": "none", "formation_energy_with_spin_orbit_eV_per_atom": -1.015, "band_gap_with_spin_orbit_eV": 0.62, "least_direct_gap_with_spin_orbit_eV": 0.62, "dimensions_of_bonding": 2, "is_polar": false, "nearest_neighbours_Å": {"Bi–S": 2.49, "Pb–F": 2.53}, "neighbours": {"Pb": "4 F at 2.53 Å and 4 S at 3.06 Å", "Bi": "6 S (1 at 2.49, 4 at 2.86 and 1 at 3.32 Å)", "S1": "5 Bi (4 at 2.86 and 1 at 3.32 Å)", "S2": "1 Bi at 2.49 Å and 4 Pb at 3.06 Å", "F": "4 Pb at 2.53 Å"}, "lowest_mixture_of_other_formulas": [{"formula": "PbBi2S4", "space_group": "Pnma", "share_of_atoms": 0.577, "formation_energy_eV_per_atom": -0.519, "structure_is_from": "the Materials Project"}, {"formula": "Pb4Bi3F17", "space_group": "P1", "share_of_atoms": 0.282, "formation_energy_eV_per_atom": -2.653, "structure_is_by_analogy": true}, {"formula": "PbS", "space_group": "Fm-3m", "share_of_atoms": 0.141, "formation_energy_eV_per_atom": -0.671, "structure_is_from": "the Materials Project"}], "energy_above_that_mixture_meV_per_atom": 5}, "notes_on_the_results": {"notes": ["Through its 4 S and 4 F, Pb shares faces with 4 Pb, edges with 4 Pb, and corners with 4 Pb and 4 Bi. Through its 6 S, Bi shares edges with 8 Bi, and corners with 4 Pb and 4 Bi (Bi–S–Bi 169°).", "The strongest bonds, judged by their lengths, form layers, and the shortest contact between those is Bi–S at 3.32 Å.", "The formation energy is relative to fcc Pb, rhombohedral Bi, orthorhombic S₈ and F₂ molecules.", "No moments survive from a start with parallel spins.", "The band gap is indirect, from a point near k = (0.45, 0, 0.5) to a point near k = (0.48, 0, 0.49). At their nearest, the two edges' k-points lie 0.04 Å⁻¹ apart. The least direct gap lies at a point near k = (0.47, 0, 0.5). Here k is in the reciprocal axes of the conventional cell."]}, "run_times": {"relaxation_and_ground_state": ["r²SCAN+rVV10 single point, 2 runs (10 atoms): 4 s (32 k-points) and 8 s (36 k-points, spin-polarised) on 4 vCPUs.", "r²SCAN+rVV10 relaxation, 2 runs (10 atoms): 10 s (36 k-points, 7 steps) and 47 s (243 k-points, 4 steps) on 4 vCPUs.", "r²SCAN+rVV10 single point with band energies, 4 runs (10 atoms, 36 k-points): from 4 s (bands at 17 k-points) to 20 s (bands at 43 k-points) on 4 vCPUs, summing to 44 s.", "r²SCAN+rVV10+SOC single point with band energies, 2 runs (10 atoms, 32 k-points): 11 s (bands at 14 k-points) and 19 s (with a search for the band edges over many further k-points) on 4 vCPUs.", "Together these used 9.5 vCPU-minutes."]}}